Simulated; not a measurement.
{"formula": "AsTe2", "space_group": "P-3m1", "property": "one free layer's structure and bands, and the energy to peel it off the crystal", "method": {"name": "r²SCAN+rVV10", "program": "dft", "known_error": "In our tests its exfoliation energies lay within the wide scatter of measurements for three crystals and 35% under the one measurement for a fourth, and of gapless layers only graphene has been compared, whose work function it put 0.3 eV too low."}, "notes": ["Energies are for each Å² that the layer has in the crystal.", "The layer's values leave out spin–orbit coupling.", "The shortest contact between the crystal's layers is Te–Te.", "The layer was relaxed with about 14 Å of vacuum between its images, keeping its symmetry, and wasn't tested for distortions or unstable vibrations. Its cell is converged to about 0.3% by its stress, with any steps made between relaxations in fixed cells.", "The space group and the ground state are the bulk crystal's, as are the sizes of the errors in the later notes, though their warnings about the method hold for the layer too."], "values": {"exfoliation_energy_meV_per_Å2": 22.3, "exfoliation_energy_meV_per_atom": 113, "exfoliation_energy_without_relaxing_the_layer_meV_per_Å2": 50.4, "layer_band_gap_eV": 0.0, "layer_states_at_fermi_level_per_eV_per_atom": 0.52, "layer_work_function_eV": 5.04, "layer_magnetic_order": "none", "layer_thickness_between_outermost_nuclei_Å": 3.55, "layer_strain_when_freed_percent": -9.1, "layer_spacing_in_the_crystal_Å": 5.42, "shortest_contact_between_layers_Å": 3.23}, "structure": {"free_layer": {"layer_group_in_its_standard_setting": "p-3m1", "cell": {"a": 3.814, "b": 3.814, "gamma": 120.0}, "columns": ["element", "x", "y", "height_Å"], "atoms": [["As", 0.0, 0.0, 0.0], ["Te", 0.3333, 0.6667, -1.774], ["Te", 0.6667, 0.3333, 1.774]], "relaxed_in": "r²SCAN+rVV10"}, "bulk_crystal": {"cell": {"a": 4.197, "c": 5.42}, "sites": [["As", "1a", 0, 0, 0], ["Te", "2d", "1/3", "2/3", 0.3025]], "relaxed_in": "r²SCAN+rVV10", "starting_structure": "a calculated one from the Alexandria database"}}, "ground_state": {"method": "r²SCAN+rVV10", "program": "dft", "energy_above_hull_meV_per_atom": 86, "magnetic_order": "none"}, "notes_on_the_results": {"notes": ["The remaining notes are on the crystal's structure and ground state.", "Another structure of this formula, one built by analogy with a form of AsS₂, in space group P2_1, whose strongest bonds, judged by their lengths, form chains, lies 38 meV per atom below the crystal."]}, "run_times": {"this_property": ["r²SCAN+rVV10 single point, 7 runs (3 atoms): from 7 s (225 k-points, cell with vacuum) to 25 s (2,028 k-points) on 4 vCPUs (AMD EPYC), summing to 1.9 min.", "r²SCAN+rVV10 single point (3 atoms, 2,028 k-points): 15 s on 16 vCPUs (AMD EPYC).", "r²SCAN+rVV10 relaxation in a fixed cell, 7 runs (3 atoms, 169 k-points, cell with vacuum): from 9 s to 14 s (both of those: 5 steps) on 4 vCPUs (AMD EPYC), summing to 83 s.", "r²SCAN+rVV10 single point with band energies (3 atoms, 225 k-points, bands at 115 k-points, cell with vacuum): 11 s on 4 vCPUs (AMD EPYC).", "Together these used 18 vCPU-minutes."]}}